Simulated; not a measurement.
{"formula": "Zr6RuIn", "space_group": "R-3", "property": "relaxed structure and formation energy", "method": {"name": "r²SCAN", "program": "dft", "known_error": "On alloys and other crystals with few anions or none in our tests, it missed measured formation enthalpies by 0.05 eV per atom and volumes by 1.5% on average. Its competing phases and elements may have used any of our builds. Put on one zero, their energies agreed within 0.13 meV per atom in nine of ten, but about one magnetic run in fifty ended in another state."}, "notes": ["A learned potential took the relaxation's first steps, and DFT finished it. No distortion of lower symmetry was looked for, except any that an order of spins or orbitals brings, so the crystal may be unstable against one.", "The hull is built from a list of measured and predicted phases of these elements, in the same method. Most of those were relaxed by a learned potential and then loosely by DFT, which in a few left the potential's cell as it was.", "In our tests the cohesive energies of 22 transition metals missed by 0.4 eV per atom on average, and a compound carries its elements' errors in proportion.", "The states at the Fermi level are averaged over about 0.1 eV.", "The formation energy is relative to ω-Zr (lower in r²SCAN than its usual form), hcp Ru and tetragonal In.", "Our list of phases has no other structure of this formula, so none was compared."], "values": {"formation_energy_eV_per_atom": -0.249, "energy_above_hull_meV_per_atom": 80, "cohesive_energy_eV_per_atom": 5.6, "band_gap_eV": 0.0, "states_at_fermi_level_per_eV_per_atom": 1.04, "unenhanced_sommerfeld_coefficient_mJ_per_K2_per_mol_of_atoms": 2.46, "density_g_per_cm3": 7.33, "volume_Å3_per_atom": 21.63, "magnetic_order": "none", "dimensions_of_bonding": 3, "is_polar": false, "nearest_neighbours_Å": {"Zr–Ru": 2.71, "Zr–In": 3.16}, "neighbours": {"Zr": "2 Ru at 2.71 and 3.49 Å, 8 Zr at 2.80 to 3.31 Å and 2 In at 3.16 and 3.17 Å", "Ru": "12 Zr (6 at 2.71 and 6 at 3.49 Å)", "In": "12 Zr (6 at 3.16 and 6 at 3.17 Å)"}, "lowest_mixture_of_other_formulas": [{"formula": "Zr3In", "space_group": "Pm-3m", "share_of_atoms": 0.5, "formation_energy_eV_per_atom": -0.298, "structure_is_from": "the Materials Project"}, {"formula": "ZrRu", "space_group": "Pm-3m", "share_of_atoms": 0.25, "formation_energy_eV_per_atom": -0.72, "structure_is_from": "the Materials Project"}, {"formula": "Zr", "share_of_atoms": 0.25}], "energy_above_that_mixture_meV_per_atom": 80}, "structure": {"cell": {"a": 8.211, "c": 8.889}, "sites": [["Zr", "18f", 0.0185, 0.2409, 0.2166], ["Ru", "3a", 0, 0, 0], ["In", "3b", 0, 0, 0.5]], "relaxed_in": "r²SCAN", "before_relaxation": {"source": "a calculated one from the Alexandria database", "space_group": "R-3", "cell": {"a": 8.204, "c": 8.935}, "sites": [["Zr", "18f", 0.0165, 0.2417, 0.2202], ["Ru", "3a", 0, 0, 0], ["In", "3b", 0, 0, 0.5]]}}, "notes_on_the_results": {"notes": ["No lower state came from starting with parallel or opposed spins."]}, "run_times": {"relaxation_and_ground_state": ["The learned potential PET-MAD, first guess at the structure, which DFT may not use (8 atoms): 16 s on 4 vCPUs (Intel Xeon).", "r²SCAN single point, 9 runs (8 atoms): from 6 s (196 k-points, light settings) to 22 s (196 k-points, spin-polarised, light settings) on 4 vCPUs (AMD EPYC), summing to 2.0 min.", "r²SCAN single point, 8 runs (spin-polarised, light settings): from 7 s (16 atoms, 98 k-points) to 43 s (8 atoms, 196 k-points) on 16 vCPUs, summing to 2.2 min.", "r²SCAN relaxation (8 atoms, 250 k-points, 4 steps): 5 s on 16 vCPUs (AMD EPYC).", "r²SCAN single point with band energies (8 atoms, 275 k-points, bands at 222 k-points): 9 s on 16 vCPUs (Intel Xeon).", "Together these used 48 vCPU-minutes."]}}